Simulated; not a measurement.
{"formula": "Sr7H12At2", "space_group": "P-6", "property": "refractive index and optical absorption", "method": {"name": "r²SCAN with spin–orbit coupling, by independent particles, with the shift that would give HSE06's gap without the coupling, and without excitons, local fields or phonons", "program": "dft", "known_error": "In our tests it missed 15 measured gaps of compounds of Tl, Pb or Bi by 0.4 eV on average, mostly too low, and eight refractive indices were 4% too high."}, "notes": ["Each transition is smeared by 0.1 eV, which limits how well an onset is placed.", "The onsets rest on HSE06's gap, which is too narrow in such halides, and leave out excitons, which lower a real edge and so take back part of that error. In our tests on five, that gap lay from 1.5 eV under the measured edge of absorption to 0.3 above it.", "The remaining notes are on the crystal's structure and ground state.", "Nearly all the compounds of At from which the hull is built are copies of like elements' compounds, so a missing competing phase is likelier than usual.", "Spin–orbit coupling, left out unless a result names it, is strong in At. In our r²SCAN tests it raised four astatides' formation energies by 0.2 eV per At atom, lowered KAtF₄'s by as much, and narrowed the astatides' gaps by up to 0.9 eV.", "The gap in r²SCAN is typically 20 to 30% too narrow, by our tests.", "With spin–orbit coupling a gap in r²SCAN is usually too narrow, so it needn't be nearer the real one than the gap without."], "structure": {"cell": {"a": 10.293, "c": 4.139}, "sites": [["Sr", "1a", 0, 0, 0], ["Sr", "3j", 0.3978, 0.0823, 0], ["Sr", "3k", 0.0923, 0.7148, 0.5], ["H", "3j", 0.1248, 0.2696, 0], ["H", "3j", 0.4197, 0.3566, 0], ["H", "3k", 0.0507, 0.4388, 0.5], ["H", "3k", 0.2078, 0.1003, 0.5], ["At", "1c", "1/3", "2/3", 0], ["At", "1f", "2/3", "1/3", 0.5]], "relaxed_in": "r²SCAN", "starting_structure": "a guess, made by putting other elements into another crystal's structure, with its cell estimated from like compounds, by learned potentials and a fit to DFT's volumes"}, "values": {"refractive_index_at_long_wavelengths": 2.04, "electronic_permittivity": 4.17, "refractive_index_at_589_nm": 2.13, "refractive_index_at_589_nm_by_polarisation": {"across c": 2.14, "along c": 2.1}, "birefringence_at_long_wavelengths": 0.021, "birefringence_at_589_nm": 0.032, "abbe_number": 17, "onset_of_direct_absorption_at_1_per_μm_eV": 4.2, "onset_above_band_gap_eV": 0.45, "onset_of_direct_absorption_at_10_per_μm_eV": 4.47, "direct_absorption_at_589_nm_per_μm": 0, "efficiency_of_an_ideal_solar_cell_0.5_μm_thick_by_direct_absorption_percent": 0.0}, "ground_state": {"method": "r²SCAN", "program": "dft", "energy_above_hull_meV_per_atom": 30, "magnetic_order": "none"}, "notes_on_the_results": {"notes": ["Every transition is moved up by 0.47 eV, which without the coupling would make the least direct gap 4.50 eV, as in HSE06. The coupling narrows r²SCAN's least direct gap by 0.30 eV, to 3.74 eV, which the shift makes 4.20 eV. It narrows r²SCAN's band gap by 0.31 eV, and the same change turns the 4.06 eV in HSE06 into 3.76 eV.", "The polarisations' onsets lie close together: their spread, from where one reaches 1 per μm to where all do, is 0.05 eV.", "Up to 11 eV, the mean ε₂, smoothed by 0.1 eV, has a peak of 8.4 at 5.6 eV.", "Without the coupling, by the same functional and shift, absorption would reach 1 per μm at 4.50 eV, which is 0.44 eV above its band gap of 4.06 eV; the spread between polarisations would be 0.19 eV; the index at 589 nm would be 2.11; the Abbe number would be 18.7; a film's efficiency would be 0.0%."]}, "run_times": {"this_property": ["r²SCAN single point (21 atoms, 54 k-points): 31 s on 4 vCPUs (Intel Xeon).", "HSE06 single point with band energies (21 atoms, 20 k-points, bands at 6 k-points): 56 s on 16 vCPUs (Intel Xeon).", "r²SCAN+SOC single point with band energies (21 atoms, 54 k-points, with a search for the band edges over many further k-points): 6.2 min on 16 vCPUs (Intel Xeon).", "r²SCAN+SOC single point with independent-particle optics (21 atoms, 54 k-points, 3,456-point k-mesh for the optics, 222 empty bands): 77 min on 32 vCPUs (Intel Xeon).", "r²SCAN single point with independent-particle optics (21 atoms, 54 k-points, 3,456-point k-mesh for the optics, 111 empty bands): 4.2 min on 16 vCPUs (AMD EPYC).", "r²SCAN single point with independent-particle optics (21 atoms, 63 k-points, 111 empty bands, k·p interpolation between the k-points): 34 min on 4 vCPUs (Intel Xeon).", "Together these used 46 vCPU-hours."]}}